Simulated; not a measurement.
{"formula": "BaCuTeF", "space_group": "P4/nmm", "property": "refractive index and optical absorption", "method": {"name": "r²SCAN by independent particles, moved to HSE06's gap, without excitons, local fields, phonons or spin–orbit coupling", "program": "dft", "known_error": "In our tests on 54 crystals with direct gaps over 1.2 eV, it missed the refractive index measured below the gap by 3% on average, while Abbe numbers were about a quarter too high, and absorption near the edge was often only half the measured."}, "notes": ["If p, d or f levels of Te form a band edge, spin–orbit coupling mixes them, which can brighten a weak or forbidden transition, though not one that parity forbids, and can shrink the spread between polarisations.", "The onsets share the error of HSE06's gap. In our tests on 80 compounds of Cu or Ag, HSE06 missed the measured gap by 0.35 eV on average, and was usually too narrow.", "The remaining notes are on the crystal's structure and ground state.", "r²SCAN puts Cu's and Ag's filled d levels too high, so such a compound's gap is typically 0.6 to 1.1 eV too narrow, and can close.", "With spin–orbit coupling a gap in r²SCAN is usually too narrow, so it needn't be nearer the real one than the gap without."], "caution": "Some of these results are doubtful; see the notes after them.", "values": {"refractive_index_at_long_wavelengths": 2.46, "electronic_permittivity": 6.04, "refractive_index_at_589_nm": 2.66, "refractive_index_at_589_nm_by_polarisation": {"across c": 2.75, "along c": 2.48}, "birefringence_at_long_wavelengths": 0.179, "birefringence_at_589_nm": 0.273, "abbe_number": null, "onset_of_direct_absorption_at_1_per_μm_eV": 2.65, "onset_above_band_gap_eV": 0.7, "onset_of_direct_absorption_at_10_per_μm_eV": 3.37, "direct_absorption_at_589_nm_per_μm": 0.14, "efficiency_of_an_ideal_solar_cell_0.5_μm_thick_by_direct_absorption_percent": 8.3}, "structure": {"origin_choice": 2, "cell": {"a": 4.42, "c": 9.425}, "sites": [["Ba", "2c", 0.25, 0.25, 0.3433], ["Cu", "2a", 0.75, 0.25, 0], ["Te", "2c", 0.25, 0.25, 0.84], ["F", "2b", 0.75, 0.25, 0.5]], "relaxed_in": "r²SCAN", "starting_structure": "a calculated one from the Materials Project"}, "ground_state": {"method": "r²SCAN", "program": "dft", "energy_above_hull_meV_per_atom": 0, "magnetic_order": "none"}, "notes_on_the_results": {"notes": ["Every transition is moved up by 0.71 eV, which makes the least direct gap 1.94 eV, as in HSE06. That is also its band gap.", "The transition across r²SCAN's least direct gap, at Γ, is forbidden or nearly so: its Kane energy 2|p|²/m is under 0.01 eV. The first transition at that point whose mean Kane energy is 1 eV or more lies 1.18 eV higher.", "Direct absorption that is under 1 per μm, but can still matter in a thick piece, begins at the least direct gap of 1.94 eV.", "Some polarisation reaches 1 per μm at 2.63 eV, and at 3.38 eV all of them do, a spread of 0.75 eV. By axis, it is first reached at 2.63 eV across c and 3.38 eV along c.", "Up to 9 eV, the mean ε₂, smoothed, has peaks of 10 at 4.1 eV, 8.8 at 4.9 eV, 8.9 at 6.8 eV and 7.3 at 7.7 eV.", "Light of 589 nm lies above the direct gap, so the index there is the real part of a complex one, which we haven't tested and which can change fast with the wavelength. The mean index rises by 0.2082 from 656 to 486 nm, for an Abbe number of 8.0, which doesn't count, since the crystal absorbs at or near those wavelengths.", "Sunlight (AM1.5G) offers 15.9 mA/cm² above the band gap of 1.94 eV, of which a film 500 nm thick on a mirror, with no reflection at its front, absorbs 5.6. With only the radiative loss of a perfect absorber with that gap, a film's efficiency would be 8.3%.", "Spin–orbit coupling, which is left out, narrows the least direct gap by 0.21 eV, and may move the onsets by as much. The absorption at 589 nm could then be much stronger."]}, "run_times": {"this_property": ["HSE06 single point (8 atoms, 72 k-points): 26 s on 16 vCPUs (AMD EPYC).", "r²SCAN single point with independent-particle optics, 2 runs (8 atoms, 100 k-points): 6 s (1 k-point for the optics, 23 empty bands) and 73 s (45 empty bands) on 4 vCPUs (AMD EPYC).", "Together these used 12 vCPU-minutes."]}}